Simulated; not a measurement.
{"formula": "K2HgPu3O12", "space_group": "P-1", "property": "relaxed structure and formation energy", "method": {"name": "r²SCAN+U (U = 1 eV on Pu)", "program": "dft", "known_error": "On 18 oxides and halides of Np and Pu in our tests, each left out of the fit of its elements' energies, it missed measured formation enthalpies by 0.04 eV per atom on average, but, partly against estimated enthalpies, it put some halides 0.05 to 0.27 too low."}, "notes": ["DFT took every step of the relaxation. No distortion of lower symmetry was looked for, except any that an order of spins or orbitals brings, so the crystal may be unstable against one.", "The values with spin–orbit coupling rest on a further run, with no atom moved and the spins started along c. All the others leave it out.", "The hull is built from a list of measured and predicted phases of these elements, in the same method. Most of those were relaxed by a learned potential and then loosely by DFT, which in a few left the potential's cell as it was.", "The energies of the metals with a U, and of O₂, F₂ and Cl₂, each have a shift that is fitted to measured formation enthalpies.", "The density takes Pu's mass number as 244.", "A label such as Pu1 counts that element's sites, in the structure's order.", "The formation energy is relative to bcc K, solid Hg, Pu's fitted energy and O₂'s fitted energy.", "Our list of phases has no other structure of this formula, so none was compared.", "The moments on plutonium are the spins alone, without the orbital moment, which opposes the spin and is usually as large or larger. The real moments on plutonium, and their order, may be quite different, or they may vanish.", "Plutonium has no stable isotope, so this crystal is radioactive.", "The formation energy isn't corrected for spin–orbit coupling.", "In our tests on NpO₂ and PuO₂, the gap in r²SCAN+U was 0.9 to 1.4 eV too narrow (against the measured gaps in McCleskey et al., J. Appl. Phys. 113, 013515, 2013).", "With spin–orbit coupling a gap in r²SCAN+U is usually too narrow, so it needn't be nearer the real one than the gap without.", "r²SCAN+U can choose the wrong magnetic order, or give one to a crystal that really has none.", "With a U, an order of the f orbitals can distort a crystal far more than it really does."], "caution": "Some of these results are doubtful; see the notes after them.", "values": {"formation_energy_eV_per_atom": -2.143, "energy_above_hull_meV_per_atom": 100, "band_gap_eV": 1.58, "gap_is_direct": true, "least_direct_gap_eV": 1.58, "density_g_per_cm3": 6.34, "volume_Å3_per_atom": 17.51, "magnetic_order": "ferrimagnetic", "kind_of_order_is_decided_in_this_method": false, "net_moment_μB_per_formula_unit": 2.0, "band_gap_with_spin_orbit_eV": 1.24, "dimensions_of_bonding": 3, "is_polar": false, "nearest_neighbours_Å": {"Pu–O": 1.76, "Hg–O": 2.01, "K–O": 2.69}, "neighbours": {"K": "7 O (6 at 2.69 to 3.12 and 1 at 3.58 Å) [2 more O at 3.86 to 3.87 Å]", "Hg": "4 O (2 at 2.01 and 2 at 2.71 Å, the nearest two 180° apart) [HgO₄, flat, with angles of 86, 94 and 180°; 2 more O at 3.00 Å]", "Pu1": "6 O (2 at 1.76, 2 at 2.25 and 2 at 2.27 Å, the nearest two 180° apart) [PuO₆ octahedron, uneven bonds]", "Pu2": "6 O (2 at 1.80, 2 at 2.01 and 2 at 2.24 Å, the nearest two 180° apart) [PuO₆ octahedron, uneven bonds, angles 86 to 94°]", "Pu3": "6 O (2 at 1.95, 2 at 2.01 and 2 at 2.05 Å) [PuO₆ octahedron]", "O1": "1 Pu at 1.80 Å, 1 Hg at 2.71 Å and 1 K at 2.93 Å", "O2": "2 Pu at 2.01 and 2.25 Å (134° apart) and 1 K at 2.80 Å", "O3": "1 Pu at 1.76 Å and 1 K at 2.69 Å", "O4": "2 Pu at 1.95 and 2.27 Å (142° apart) and 1 K at 3.58 Å", "O5": "1 Hg at 2.01 Å, 1 Pu at 2.05 Å and 1 K at 2.92 Å", "O6": "2 Pu at 2.01 and 2.24 Å (140° apart) and 2 K at 2.94 and 3.12 Å"}, "shortest_distances_of_other_pairs_Å": {"Hg–Pu": 3.53, "K–K": 3.84, "K–Pu": 3.91, "Pu–Pu": 3.93}, "lowest_mixture_of_other_formulas": [{"formula": "K2Pu2O7", "space_group": "P-1", "share_of_atoms": 0.611, "formation_energy_eV_per_atom": -2.598, "structure_is_by_analogy": true}, {"formula": "PuO2", "space_group": "Fm-3m", "share_of_atoms": 0.167, "formation_energy_eV_per_atom": -3.613, "structure_is_from": "the Materials Project"}, {"formula": "HgO", "space_group": "Pnma", "share_of_atoms": 0.111, "formation_energy_eV_per_atom": -0.477, "structure_is_from": "the Materials Project"}, {"formula": "O2", "share_of_atoms": 0.111}], "energy_above_that_mixture_meV_per_atom": 100}, "structure": {"cell": {"a": 7.058, "b": 7.427, "c": 7.703, "alpha": 62.52, "beta": 65.24, "gamma": 66.88}, "sites": [["K", "2i", 0.4381, 0.3675, 0.2916], ["Hg", "1a", 0, 0, 0], ["Pu", "1b", 0, 0, 0.5], ["Pu", "1c", 0, 0.5, 0], ["Pu", "1d", 0.5, 0, 0], ["O", "2i", 0.0433, 0.5802, 0.1649], ["O", "2i", 0.1218, 0.732, 0.7564], ["O", "2i", 0.1258, 0.1594, 0.506], ["O", "2i", 0.3034, 0.8933, 0.2694], ["O", "2i", 0.3186, 0.973, 0.8674], ["O", "2i", 0.3359, 0.2969, 0.9746]], "relaxed_in": "r²SCAN+U (U = 1 eV on Pu)", "before_relaxation": {"source": "a calculated one from the Alexandria database", "space_group": "R-3m", "cell": {"a": 7.986, "c": 17.925}, "sites": [["K", "6c", 0, 0, 0.368], ["Hg", "3a", 0, 0, 0], ["Pu", "9d", 0.5, 0, 0.5], ["O", "18h", 0.1272, 0.8728, 0.1759], ["O", "18h", 0.153, 0.847, 0.9386]]}}, "notes_on_the_results": {"notes": ["The crystal's relaxation began in space group R-3m with 18 atoms in the primitive cell, and didn't keep that symmetry.", "Through its 4 O, Hg shares corners with 4 Pu. Through its 6 O, Pu1 shares corners with 4 Pu (Pu–O–Pu 134 to 142°). Through their 6 O, Pu2 and Pu3 each share corners with 2 Hg and 4 Pu (Pu–O–Pu 134 to 142°). That count leaves out K.", "The magnetic order is undecided, since the lowest states are too close to rank with confidence.", "Occupations of the f shells' natural orbitals, out of 1 for each spin, with U = 1 eV on Pu: Pu2, majority 0.99, 0.65, 0.53, 0.33, 0.30, 0.24, 0.17 and minority 0.59, 0.33, 0.26, 0.23, 0.18, 0.16, 0.00; Pu3, majority 0.99, 0.53, 0.51, 0.48, 0.25, 0.23, 0.20 and minority 0.39, 0.34, 0.32, 0.23, 0.21, 0.18, 0.00; Pu1, majority 0.99, 0.97, 0.67, 0.34, 0.33, 0.14, 0.11 and minority 0.60, 0.25 × 2, 0.12, 0.10, 0.05, 0.00. These 5f orbitals are found without spin–orbit coupling, which would mix them, so the real states are combinations of them.", "The electrons with a U may settle in several states, and this is the lowest that a search found in this cell. The orbitals with a U have less symmetry than the starting structure, and the atoms were free to follow.", "The band gap is direct, at the zone-boundary point k = (0.5, 0.5, 0.5). Both edges of the gap belong to the majority spin. The conduction bands are as low at Γ, to within 0.01 eV. Here k is in the reciprocal axes of the conventional cell."]}, "run_times": {"relaxation_and_ground_state": ["The learned potential PET-OMat, first guess at the structure, which DFT may not use (18 atoms): 9 s on 4 vCPUs (Intel Xeon).", "r²SCAN+U single point, 27 runs (18 atoms): from 38 s to 9.8 min (both of those: 3×3×3 k-mesh, spin-polarised) on 4 vCPUs (Intel Xeon), summing to 99 min.", "r²SCAN+U single point, 65 runs: from 13 s (18 atoms, 3×3×3 k-mesh, spin-polarised, light settings) to 28 min (36 atoms, 72 k-points, spin-polarised) on 16 vCPUs, summing to 2.4 h.", "r²SCAN+U search for the lowest filling of the orbitals, 6 runs (18 atoms, spin-polarised, light settings): from 48 s (12 k-points) to 2.7 min (2×2×2 k-mesh) on 4 vCPUs (Intel Xeon), summing to 9.5 min.", "r²SCAN+U relaxation, 7 runs (18 atoms, spin-polarised): from 74 s (36 k-points, 2 steps) to 17 min (4×4×4 k-mesh, 23 steps) on 16 vCPUs (Intel Xeon), summing to 40 min.", "r²SCAN+U relaxation (36 atoms, 18 k-points, spin-polarised, 11 steps): 22 min on 32 vCPUs (Intel Xeon).", "r²SCAN+U relaxation, with its SCF unconverged (36 atoms, 18 k-points, spin-polarised): 5.2 min on 16 vCPUs (Intel Xeon).", "r²SCAN+U single point with band energies, 4 runs (18 atoms, spin-polarised): from 26 s (3×3×3 k-mesh, bands at 14 k-points) to 4.0 min (144 k-points, bands at 154 k-points) on 16 vCPUs (Intel Xeon), summing to 7.5 min.", "r²SCAN+U+SOC single point with band energies, 2 runs (18 atoms, 3×3×3 k-mesh): 5.4 min (bands at 14 k-points) and 32 min (with a search for the band edges over many further k-points) on 16 vCPUs (Intel Xeon).", "Together these used 82 vCPU-hours."]}}